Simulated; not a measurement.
{"formula": "Ag3PtCl8", "space_group": "C222", "property": "magnetic ground state among collinear orders", "method": {"name": "r²SCAN+rVV10", "program": "dft", "known_error": "On oxides and halides that come out as metals without a U in our tests, it told rightly whether a magnet has a net moment or is an antiferromagnet in 25 of 44, and gave moments to 32 of 38 that have no magnetic order. Its competing phases and elements may have used any of our builds. Put on one zero, their energies agreed within 0.13 meV per atom in nine of ten, but about one magnetic run in fifty ended in another state."}, "notes": ["The moments are spins alone, and a site's is that within a sphere whose radius is about 0.4 of its atom's shortest bond.", "A label such as Ag1 counts that element's sites, in the structure's order.", "The values with spin–orbit coupling rest on a further run, with no atom moved and the spins started along c. All the others leave it out.", "Without a U, r²SCAN+rVV10 can turn an insulating oxide or halide with moments into a metal.", "r²SCAN+rVV10 can give a metal moments that are too large, or that the real one lacks, and can choose the wrong order."], "caution": "Some of these results are doubtful; see the notes after them.", "structure": {"cell": {"a": 6.987, "b": 10.76, "c": 7.652}, "sites": [["Ag", "2a", 0, 0, 0], ["Ag", "4k", 0.25, 0.25, 0.7634], ["Pt", "2d", 0, 0, 0.5], ["Cl", "4g", 0, 0.2403, 0], ["Cl", "4h", 0, 0.2169, 0.5], ["Cl", "8l", 0.2408, -0.0041, 0.711]], "relaxed_in": "r²SCAN+rVV10", "starting_structure": "a calculated one from the Alexandria database"}, "values": {"magnetic_order": "ferromagnetic", "kind_of_order_is_decided_in_this_method": true, "net_moment_μB_per_formula_unit": 0.25, "magnetisation_T": 0.01, "site_moments_μB": {"Ag1": 0.1, "Cl1": 0.04}, "spin_polarisation_at_fermi_level_percent": -61, "with_spin_orbit": {"net_spin_moment_μB_per_formula_unit": 0.19}, "without_it_on_the_same_k_points": {"net_spin_moment_μB_per_formula_unit": 0.2}, "list_of_orders": [{"order": "parallel spins", "energy_meV_per_magnetic_atom": 0}, {"order": "no moments", "energy_meV_per_magnetic_atom": 4.8}]}, "ground_state": {"method": "r²SCAN+rVV10", "program": "dft", "energy_above_hull_meV_per_atom": 27}, "notes_on_the_results": {"notes": ["By their coarse meshes of k-points, the list's energies can be several meV off.", "The polarisation is averaged over about 0.1 eV, and is negative since it favours the minority spin.", "This is the lowest state found from eight collinear starts. The list's distances and energies, per magnetic atom, are from rougher runs with fewer k-points, on the structure relaxed from parallel spins. With the full k-points, and relaxed only where that promised a gain, the best other state lies 5.8 meV per magnetic atom higher. The atoms that count as magnetic here are 1/3 of the Ag.", "The ground state's Fermi level lies about 0.6 eV below a gap of about 0.4 eV, with 1 hole between them for every 12 atoms."]}}